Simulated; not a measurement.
{"formula": "Sr2CaAg2", "space_group": "P4/mbm", "property": "surface energy and work function", "of": {"face": "(1 0 0)", "terminations": ["Ca, with Ag at 1.03 Å beneath it as cut", "Ag, with Sr at 0.40 Å beneath it as cut"]}, "method": {"name": "r²SCAN on a slab", "program": "dft", "known_error": "In our r²SCAN tests, work functions were 0.2 eV too low on average and up to 0.7 (37 faces of 16 crystals), and five elements' mean surface energies within 21% of measurement; compounds' are untested."}, "notes": ["The surface stress is rough: in our test on one face of a metal, it went from 0.8 to 1.9 N/m with the mesh and the thickness.", "The cut breaks 10.3 Sr–Ag (3.39 Å), 10.3 Sr–Ca (3.89 Å), 5.1 Ca–Ag (3.35 Å) and 2.6 Ag–Ag (2.91 Å) bonds per nm², for the two new faces together.", "The slab's two sides differ, so its energy and stress are their means, and any pair of numbers is in the order of the terminations.", "The slab is bare and stoichiometric. A learned potential (PET-OMat) chose its cut and starting positions, from which r²SCAN relaxed it, with its middle held. A reconstruction may have been missed, and no other thickness was tried."], "structure": {"cell": {"a": 8.428, "c": 4.621}, "sites": [["Sr", "4g", 0.1692, 0.6692, 0], ["Ca", "2b", 0, 0, 0.5], ["Ag", "4h", 0.378, 0.878, 0.5]], "relaxed_in": "r²SCAN", "starting_structure": "a calculated one from the Open Quantum Materials Database", "slab": {"atoms": 20, "thickness_A": 16.9, "surface_cell": {"a": 4.62, "b": 8.43, "gamma": 90.0}}}, "values": {"mean_surface_energy_J_per_m2": 0.57, "work_function_eV": [2.72, 2.74], "mean_tensile_surface_stress_averaged_over_directions_N_per_m": 0.4, "outer_atoms_move_out_from_slab_middle_A": [{"Ca": -0.02}, {"Ag": -0.33}]}, "ground_state": {"method": "r²SCAN", "program": "dft", "energy_above_hull_meV_per_atom": 4, "magnetic_order": "none"}, "notes_on_the_results": {"notes": ["Another cut of this face gives 0.57 J/m²."]}, "run_times": {"this_property": ["The learned potential PET-OMat, first guess at the structure, which DFT may not use (10 atoms): 12 s on 4 vCPUs (Intel Xeon).", "The learned potential PET-OMat, screening and relaxations of candidate slabs, 3 runs (at most 112 atoms): from 49 s (1 face) to 2.8 min (11 faces) on 16 vCPUs (AMD EPYC), summing to 4.7 min.", "r²SCAN relaxation in a fixed cell, 5 runs (cell with vacuum, 4 steps): from 58 s (20 atoms, 40 k-points) to 1.9 min (30 atoms, 32 k-points) on 16 vCPUs (Intel Xeon), summing to 7.0 min.", "r²SCAN single point, 9 runs: from 23 s (10 atoms, 672 k-points) to 2.1 min (30 atoms, 60 k-points, cell with vacuum) on 16 vCPUs (Intel Xeon), summing to 11 min.", "Together these used 6.1 vCPU-hours.", "These runs were for 5 cuts of its faces together."]}}